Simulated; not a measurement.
{"formula": "K2InPuBr6", "space_group": "P2_1/c", "property": "band gap", "method": {"name": "HSE06, without phonons or spin–orbit coupling", "program": "dft", "known_error": "We have no test on such magnets, and in our tests on four magnetic dioxides of actinides HSE06 missed the measured gap by 0.3 eV on average."}, "notes": ["The least direct gap is taken within one spin.", "Spin–orbit coupling, which is left out, splits a partly filled f shell, and may change this gap markedly.", "Coordinates of k are in the reciprocal axes of the conventional cell.", "The remaining notes are on the crystal's structure and ground state.", "A partly filled 5f shell has several states in r²SCAN, and a calculation can end in one that is up to 0.1 eV per atom above the lowest, with another gap and another ranking of the magnetic orders.", "r²SCAN puts the filled 5f levels of plutonium too high and the empty ones too low, so the real gap may be much wider than r²SCAN's, as it was by 1.5 to 2 eV in our tests of three dioxides.", "r²SCAN+rVV10 can choose the wrong magnetic order, or give one to a crystal that really has none."], "caution": "The crystal's structure or ground state is in some doubt; see the notes after the results.", "structure": {"cell": {"a": 7.532, "b": 8.497, "c": 12.897, "beta": 121.52}, "sites": [["K", "4e", 0.1984, 0.0994, 0.7438], ["In", "2a", 0, 0, 0], ["Pu", "2d", 0.5, 0, 0.5], ["Br", "4e", 0.1256, 0.1681, 0.4404], ["Br", "4e", 0.2729, 0.7087, 0.4231], ["Br", "4e", 0.4134, 0.0616, 0.2599]], "relaxed_in": "r²SCAN+rVV10", "starting_structure": "a calculated one from the Alexandria database"}, "values": {"band_gap_eV": 2.6, "gap_type": "indirect", "valence_top_at": "zone-boundary point k = (0, 0.5, 0.5)", "conduction_bottom_at": "Γ", "least_direct_gap_eV": 2.66, "least_direct_gap_at": "zone-boundary point k = (0, 0.5, 0.5)", "band_gap_with_spin_orbit_eV": null}, "ground_state": {"method": "r²SCAN+rVV10", "program": "dft", "energy_above_hull_meV_per_atom": 51, "band_gap_eV": 1.05, "band_gap_with_spin_orbit_eV": 0.85, "magnetic_order": "ferromagnetic", "kind_of_order_is_decided_in_this_method": false}, "notes_on_the_results": {"notes": ["Both edges belong to the majority spin.", "HSE06 with spin–orbit coupling isn't set up here for magnets. The change that the coupling makes in r²SCAN+rVV10 would leave a gap of 2.40 eV, but what it does to this partly filled shell there needn't hold in HSE06.", "The remaining notes are on the crystal's structure and ground state.", "The ground state's moments on plutonium are the spins alone, without the orbital moments that spin–orbit coupling brings. The real moments on plutonium, and their order, may be quite different, or they may vanish.", "The magnetic order is undecided, since the lowest states are too close to rank with confidence.", "The gap depends on the order: in r²SCAN+rVV10 and on the same k-points, another state, with opposed spins and no net moment, has a gap that is 0.06 eV wider.", "The magnetic order is in doubt, since the runs that ranked the orders may have filled the orbitals differently."]}, "run_times": {"this_property": ["HSE06 single point with band energies, 2 runs (20 atoms, 12 k-points, bands at 6 k-points, spin-polarised): 8.6 to 10 min each on 32 vCPUs (Intel Xeon).", "PBEsol+U single point, 3 runs (20 atoms, 4 k-points, spin-polarised): 26 s to 2.6 min each on 4 vCPUs (Intel Xeon), summing to 5.1 min.", "PBEsol+U search for the lowest filling of the orbitals (20 atoms, 4 k-points, spin-polarised, light settings): 7.3 min on 4 vCPUs (Intel Xeon).", "Together these used 11 vCPU-hours."]}}